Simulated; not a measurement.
{"formula": "Cu5Si", "space_group": "Cmmm", "property": "electric field gradients and quadrupole couplings", "method": {"name": "r²SCAN", "program": "dft", "known_error": "In our tests on 74 crystals, 83 quadrupole couplings of various elements lay typically 10% from the measured ones, and within 25% four times in five, though small ones can be far off."}, "notes": ["The gradients are for atoms at rest. Vzz is the tensor's principal value of largest size. A coupling is the size of eQVzz/h, for the isotope's tabulated quadrupole moment Q (Stone, IAEA, INDC(NDS)-0833, 2021). A site's number counts its element's sites in the structure's order."], "caution": "Some of these results are doubtful; see the notes after them.", "values": {"sites": {"Cu1": {"Vzz_1e21_V_per_m2": -2.93, "asymmetry": 0.09, "Vzz_axis": "along b", "isotope": "63Cu", "quadrupole_coupling_size_MHz": 15.6, "highest_NQR_line_MHz": 7.82}, "Cu2": {"Vzz_1e21_V_per_m2": -2.09, "asymmetry": 0.06, "Vzz_axis": "along a", "isotope": "63Cu", "quadrupole_coupling_size_MHz": 11.1, "highest_NQR_line_MHz": 5.56}, "Cu3": {"Vzz_1e21_V_per_m2": -2.46, "asymmetry": 0.1, "Vzz_axis": "along c", "isotope": "63Cu", "quadrupole_coupling_size_MHz": 13.1, "highest_NQR_line_MHz": 6.56}, "Si": {"Vzz_1e21_V_per_m2": -0.25, "asymmetry": 0.44}}}, "structure": {"cell": {"a": 3.627, "b": 10.497, "c": 3.64}, "sites": [["Cu", "2a", 0, 0, 0], ["Cu", "4i", 0, 0.3337, 0], ["Cu", "4j", 0, 0.1629, 0.5], ["Si", "2c", 0.5, 0, 0.5]], "relaxed_in": "r²SCAN", "starting_structure": "a calculated one from the Alexandria database"}, "ground_state": {"method": "r²SCAN", "program": "dft", "energy_above_hull_meV_per_atom": 28, "magnetic_order": "none"}, "notes_on_the_results": {"notes": ["By Löwdin's projections, Cu1's d orbitals hold 9.74 electrons, and dxy + dx²−y² − (dxz + dyz)/2 − dz² is −0.05, with z along the axis of Vzz; Cu2's d orbitals hold 9.76 electrons, and dxy + dx²−y² − (dxz + dyz)/2 − dz² is −0.03, with z along the axis of Vzz; Cu3's d orbitals hold 9.76 electrons, and dxy + dx²−y² − (dxz + dyz)/2 − dz² is −0.03, with z along the axis of Vzz. These counts move charge from anions to cations, so they compare only between sites with like neighbours, and to about 0.03 electron. A positive imbalance makes Vzz more positive, but uneven p orbitals, which aren't counted, often outweigh it.", "At Si, a coarser mesh of k-points may change the gradient by up to a quarter, or by 0.04 × 10²¹ V/m² where it is small.", "The remaining notes are on the crystal's structure and ground state.", "Another structure of this formula, one from Alexandria in space group P-62m, lies 13 meV per atom below the crystal."]}, "run_times": {"this_property": ["r²SCAN single point with electric field gradients (6 atoms, 5,760 k-points): 22 s on 16 vCPUs (AMD EPYC).", "r²SCAN single point with electric field gradients (6 atoms, 2,592 k-points): 40 s on 4 vCPUs (AMD EPYC).", "r²SCAN single point (6 atoms, 1,344 k-points): 26 s on 4 vCPUs (AMD EPYC).", "Together these used 10 vCPU-minutes."]}}